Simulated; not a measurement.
{"formula": "PdB2O4", "space_group": "I-42d", "property": "point defect", "of": {"defect": "Si on B's site", "site": ["B", "8d", 0.9992, 0.25, 0.125]}, "method": {"name": "r²SCAN supercell at one k-point, searched from several starting structures in PBEsol, corrected for its size, and set against HSE06's band edges", "program": "VASP 6.6.1, with our DFT code for the band edges and the permittivity, and pydefect 0.10.1 for the correction"}, "notes": ["Charges from +1 to −1 were calculated, in a supercell of 126 atoms whose images lie 11.7 Å apart. There, at one mean-value k-point, away from Γ, VASP relaxed eleven defect structures with PBEsol, and then, with r²SCAN, the best at each charge that the defect held. A relaxation stops, often at its first step in the second functional, once it is predicted to gain under 4 meV more in the first or 8 meV in the second, and that gain is counted. One that runs out of steps may have up to 50 meV left. The size correction (after Kumagai and Oba) uses a static permittivity of 6.3 to 6.5 by axis. Of two sites it is on the one that is lowest at a charge of +1, by 0.22 eV in PBEsol. Its other charges were started only there, and on another site its levels may differ.", "Only the nearest neighbours are listed, so longer bonds may be left out.", "The remaining notes are on the crystal's structure and ground state.", "In our tests on compounds of Rh, Ir, Pd, Pt or Au with oxygen or a halogen, the gap in r²SCAN was typically 30 to 50% narrower than HSE06's, which may itself be too wide."], "caution": "Some of these results are doubtful; see the notes after them.", "values": {"stable_charges": null, "transition_levels": null, "formation_energy_with_fermi_level_at_valence_band_top_eV": null, "formation_energy_with_fermi_level_in_mid_gap_eV": null}, "structure": {"cell": {"a": 11.685, "c": 5.709}, "sites": [["Pd", "4a", 0, 0, 0], ["Pd", "8d", 0.4196, 0.25, 0.125], ["B", "8d", 0.9992, 0.25, 0.125], ["B", "16e", 0.1483, 0.6846, 0.4465], ["O", "8d", 0.2487, 0.25, 0.125], ["O", "8d", 0.5893, 0.25, 0.125], ["O", "16e", 0.0698, 0.6625, 0.248], ["O", "16e", 0.0736, 0.1872, 0.2913]], "relaxed_in": "r²SCAN", "starting_structure": "a measured one from the Crystallography Open Database"}, "ground_state": {"method": "r²SCAN", "program": "our DFT code", "energy_above_hull_meV_per_atom": 0, "magnetic_order": "none"}, "notes_on_the_results": {"notes": ["The band edges are HSE06's, by our DFT code, 2.9 eV apart. Aligned by the mean electrostatic potential, HSE06's valence-band top lies 1.04 eV below r²SCAN's, and its conduction-band bottom 0.71 eV above r²SCAN's, whose gap is 1.18 eV with the supercell's settings. Unless it is said below, a deep level stays put while those edges move, so its depth changes by that edge's shift.", "The defect's levels aren't settled, since at a charge of −1 a run didn't finish or didn't settle.", "The study goes on without counting those runs of the defect, so none of the numbers below is settled. That leaves no calculated state at a charge of −1, though one there may be stable. It may lie far lower, so any formation energy below may be far too high, and any charge beyond those that were calculated is a guess. As the Fermi level rises through the gap, the defect's charge goes from +1 to 0. (+1/0) lies 2.00 eV above the valence-band top and 0.93 eV below the conduction-band bottom. But one of the defect's orbitals is on the border between those that move with their band edge and those that don't, which leaves its donor level (between 0.22 and 0.93 eV below the conduction-band bottom) and its deepest level (between 0.22 and 0.93 eV from the nearer band edge) unsettled.", "At a charge of +1, it has 4 O at 1.61 Å, where B had 4 O at 1.48 Å. At a charge of 0, with one unpaired electron and 70% of the atoms' spin on two Pd, it has 4 O at 1.60 to 1.63 Å, where B had 4 O at 1.48 Å.", "Formation energy, not settled: 1.73 eV with the Fermi level in mid-gap (0.26 eV at the valence-band top and 2.26 eV at the conduction-band bottom), under the conditions of growth that favour the defect most, with chemical potentials, counted from the elements at 0 K, of −6.72 eV for Si and −4.64 eV for B, in equilibrium with elemental Pd and solid SiO₂ from the Materials Project.", "At a charge of 0 the defect can capture a hole from the valence-band top, which frees 2.00 eV. Its luminescence isn't settled, since its level (+1/0) turns on whether one of its orbitals moves with a band edge, which is in doubt, so these numbers are only for information. The atoms then move, by 1.0 amu^½ Å in mass-weighted distance, and give 0.35 eV to phonons, so the emission peaks at 1.64 eV. Of that relaxation, 0.13 eV is the correction for the cell's size, mostly for the ions' polarisation beyond it. The motion and its forces are only those within the cell. By the forces that set off that motion, the phonons' mean energy is 91 meV, and so the Huang–Rhys factor is 3.9. That makes the band 0.42 eV wide at half its height in the cold, and 0.43 eV at 300 K. The two states' parabolas cross 1.9 eV up, which is the classical barrier to capture without light. Any error in HSE06's gap passes into these energies.", "At a charge of −1 at least one starting structure didn't settle, or rearranged the whole cell, and is left out. This method has missed carriers that trap themselves on low-spin Co in its oxides, so it may miss one on Pd here, and a level near a band edge may in truth be deeper. At a charge of −1 the extra electrons spread widely from each of the search's usual starting structures that settled in PBEsol, whose conduction band lies too low. So four distorted starting structures were relaxed again at a k-point where that band lies 0.32 eV higher. None gave a settled structure with those electrons localised in the gap. A DX centre isn't ruled out."], "on_the_method": {"known_error": "Twenty donors' levels were 0.15 eV from measured ones on average, but the seven deeper than 0.1 eV were 0.4 off and the worst 1.4; formation energies were 0.5 eV off for Schottky and Frenkel pairs, nearly all in halides, and a like calculation of neutral oxygen vacancies was 0.8 eV off."}}, "run_times": {"this_property": ["Our DFT code, r²SCAN single point (42 atoms, 24 k-points): 22 s on 4 vCPUs (Intel Xeon).", "Our DFT code, HSE06 single point with band energies (42 atoms, 45 k-points, bands at 2 k-points): 4.4 min on 16 vCPUs (Intel Xeon).", "Our DFT code, r²SCAN single point with band energies (42 atoms, 45 k-points, bands at 4 k-points): 27 s on 4 vCPUs (Intel Xeon).", "Our DFT code, r²SCAN DFPT Γ-point phonons, permittivity and Born charges with their ground state (42 atoms, 81 k-points, further k-points of its own for the field's response): 5.7 min on 16 vCPUs (AMD EPYC).", "pydefect, finite-size charge corrections, 11 runs: 2 to 3 s each on 4 vCPUs, summing to 26 s.", "Its runs, timed or not, include those on the perfect crystal, and any on an element, but not those behind its hull of competing phases."]}}